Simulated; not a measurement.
{"formula": "CrCoP", "space_group": "Pnma", "property": "electric field gradients and quadrupole couplings", "method": {"name": "r²SCAN", "program": "dft", "known_error": "In our tests on 74 crystals, none a known magnet or with a U, 83 quadrupole couplings lay typically 10% from the measured ones, but small ones can be far off, and in four salts with nearly degenerate d orbitals Fe's Mössbauer splittings were mostly 1.6 to 3 times too large."}, "notes": ["The gradients are for atoms at rest. Vzz is the tensor's principal value of largest size. A coupling is the size of eQVzz/h, for the isotope's tabulated quadrupole moment Q (Stone, IAEA, INDC(NDS)-0833, 2021).", "The remaining notes are on the crystal's structure and ground state.", "r²SCAN can give a metal moments that are too large, or that the real one lacks, and can choose the wrong order.", "r²SCAN's large moments on Cr made several metals' volumes over 5% too large in our tests."], "caution": "Some of these results are doubtful; see the notes after them.", "values": {"sites": {"Cr": {"Vzz_1e21_V_per_m2": -2.16, "asymmetry": 0.14, "isotope": "53Cr", "quadrupole_coupling_size_MHz": 7.82, "highest_NQR_line_MHz": 3.92}, "Co": {"Vzz_1e21_V_per_m2": 2.45, "asymmetry": 0.62, "isotope": "59Co", "quadrupole_coupling_size_MHz": 24.9, "highest_NQR_line_MHz": 5.12}, "P": {"Vzz_1e21_V_per_m2": -1.5, "asymmetry": 0.75}}}, "structure": {"cell": {"a": 5.872, "b": 3.519, "c": 6.667}, "sites": [["Cr", "4c", 0.0258, 0.25, 0.1698], ["Co", "4c", 0.1441, 0.25, 0.5659], ["P", "4c", 0.2714, 0.25, 0.8757]], "relaxed_in": "r²SCAN", "starting_structure": "a calculated one from the Materials Project"}, "ground_state": {"method": "r²SCAN", "program": "dft", "energy_above_hull_meV_per_atom": 0, "magnetic_order": "ferrimagnetic", "kind_of_order_is_decided_in_this_method": false}, "notes_on_the_results": {"notes": ["By Löwdin's projections, Co's d orbitals hold 8.00 electrons, and dxy + dx²−y² − (dxz + dyz)/2 − dz² is +0.06, with z along the axis of Vzz. These counts move charge from anions to cations, so they compare only between sites with like neighbours, and to about 0.03 electron. A positive imbalance makes Vzz more positive, but uneven p orbitals, which aren't counted, often outweigh it.", "At Cr and P, a coarser mesh of k-points may change the gradient by up to a quarter, or by 0.04 × 10²¹ V/m² where it is small.", "The gradients are those of the magnetic state, whose order, uneven filling of the orbitals or slight distortion can give a site a gradient or an asymmetry that the structure's symmetry forbids. Where it makes a site's atoms differ, the largest is given. Vzz runs from −2.06 to +2.45 at Co, from −2.16 to −1.60 at Cr and from −1.50 to +1.43 at P. An NQR line leaves out the hyperfine field of that order, which would split it.", "The remaining notes are on the crystal's structure and ground state.", "The magnetic order is undecided, since the lowest states are too close to rank with confidence.", "In its magnetic order, a distortion strains the crystal by up to 0.4% and shifts atoms by up to 0.06 Å, which is averaged out in the structure that is given."]}, "run_times": {"this_property": ["r²SCAN single point with electric field gradients, 2 runs (12 atoms, spin-polarised): 4.0 min (600 k-points) and 5.5 min (1,350 k-points) on 16 vCPUs (AMD EPYC).", "r²SCAN single point (12 atoms, 600 k-points, spin-polarised): 2.8 min on 16 vCPUs (AMD EPYC).", "Together these used 3.3 vCPU-hours."]}}